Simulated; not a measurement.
{"formula": "SrAgInF6", "space_group": "P4_2nm", "property": "orbital make-up of the electronic states", "method": {"name": "r²SCAN, with Löwdin's projections of the states", "program": "our DFT code", "known_error": "In our tests on 61 crystals, our DFT code and VASP agreed within 0.05 eV on a centre and 1 point on a share nine times in ten, but another choice of orbitals often changes a share by 10 to 60% of itself, and typically moves a centre by 0.1 eV, or by 0.3 for an early metal's d and 0.7 for a metal's p."}, "notes": ["Our DFT code projects the states on free atoms' orbitals, made orthogonal by Löwdin's method, and our own script averages over energy, so counts and shares are approximate.", "A shell's centre is the mean energy of the middle 80% of its filled states, over all its element's atoms, and its marks are the means around their 10% and 90% points. Its count includes its share of the bonds, so a formally empty shell has one too.", "What a shell has below the lowest energy that is counted, as in the 2s bands of N, O and F, is left out, so its count can be short.", "Energies are from the valence-band top, and states are counted down to −12 eV, or −17 for In 5s. A shell may have gaps between its marks, so its centre is a mean and needn't be a level. Weight in a distant band can pull a mark far out, and the centre too.", "The shares of the highest filled and the lowest empty state are means over any states that are degenerate with them. Those within 0.3 eV can differ, since a flatter band nearby can outweigh that state.", "The empty d shell of Sr is projected on for the shares, and not for the counts.", "The d shell of Sr is wide enough to take in part of the neighbours' states, so its weight in the filled states can be too high.", "These states are calculated without spin–orbit coupling, which would split In 5p.", "The remaining notes are on the crystal's structure and ground state.", "r²SCAN puts Cu's and Ag's filled d levels too high, so such a compound's gap is typically 1 to 2 eV too narrow, and can close."], "caution": "Some of these results are doubtful; see the notes after them.", "structure": {"cell": {"a": 5.316, "c": 10.843}, "sites": [["Ag", "2a", 0, 0, 0], ["Sr", "2a", 0, 0, 0.3296], ["In", "2a", 0, 0, 0.6644], ["F", "4c", 0.1816, 0.1816, 0.518], ["F", "4c", 0.1846, 0.1846, 0.8078], ["F", "4c", 0.2235, 0.2235, 0.1696]], "relaxed_in": "r²SCAN", "starting_structure": "a calculated one from the Alexandria database"}, "values": {"filled_shells": {"Ag 4d": {"electrons_per_atom": 10.0, "centre_eV": -0.66, "lower_mark_eV": -2.2, "upper_mark_eV": -0.1}, "In 5s": {"electrons_per_atom": 0.4, "centre_eV": -6.28, "lower_mark_eV": -6.4, "upper_mark_eV": -5.9}, "In 5p": {"electrons_per_atom": 0.5, "centre_eV": -4.7, "lower_mark_eV": -5.1, "upper_mark_eV": -3.5}, "F 2p": {"electrons_per_atom": 5.7, "centre_eV": -3.68, "lower_mark_eV": -5.1, "upper_mark_eV": -3.0}}, "shares_within_0.3_eV_of_the_valence_band_top_percent": {"Ag 4d": 83, "F 2p": 15, "the rest": 1}, "shares_within_0.3_eV_of_the_conduction_band_bottom_percent": {"In 5s": 18, "F 2p": 5, "In 5p": 1, "the rest": 75}, "shares_of_the_highest_filled_state_percent": {"Ag 4d": 80, "F 2p": 18, "the rest": 1}, "shares_of_the_lowest_empty_state_percent": {"In 5s": 18, "F 2p": 4, "the rest": 78}}, "ground_state": {"method": "r²SCAN", "program": "our DFT code", "energy_above_hull_meV_per_atom": 66, "magnetic_order": "none"}, "notes_on_the_results": {"notes": ["The rest of the states lies in shells that aren't named, such as most elements' outer s, or in no orbital, as between the atoms. At the conduction-band bottom it is so large that the named shells are a poor description. Most metals' empty p shells aren't projected on, so their neighbours' counts and shares take in part of that weight."]}, "run_times": {"this_property": ["Our DFT code, r²SCAN single point with density of states, 2 runs (18 atoms, 75 k-points, 605-point k-mesh for the density of states): 24 to 25 s each on 16 vCPUs (AMD EPYC).", "Of these, the runs added for the analysis of the shells (methods run: r²SCAN) used 6.4 vCPU-minutes.", "Of these, the runs added for the analysis of the band edges (methods run: r²SCAN) used 6.7 vCPU-minutes.", "A calculation may also rest on runs that weren't added for it."]}}